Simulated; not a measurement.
{"title": "Hf dissolved in TaSi₂", "series": ["Guests in TaSi₂, on the Si site", "Guests in TaSi₂, on the Ta site", "Hf in silicides, on a metal's site", "Hf in silicides, on a non-metal's site"], "method": "Plane-wave PAW DFT in our DFT code, in a neutral periodic cell of the ideal crystal, of fixed size, at 0 K, with no zero-point energy or spin–orbit coupling. The learned potential PET-OMat-S 1.0 proposed starting structures, and gives none of the values. r²SCAN relaxed them with quicker settings: a 2×2×2 k-mesh, a smearing of 0.2 eV, coarser grids, larger cores for a host's late metals, and plane waves that fade out around 390 eV. r²SCAN's energies are single points at those structures, on a 5×5×5 mesh (interpolated from a coarser one) with that cutoff at 390 eV and a search for lower electronic and magnetic states, and are extrapolated from a smearing of 0.1 eV to none. PBEsol, RPBE and optB86b-vdW gave single points on the coarse mesh, with spin only where r²SCAN has moments and with those structures stretched to each one's own lattice, and take r²SCAN's correction for the mesh. Tantalum has 13 valence electrons.", "definitions": "A solution energy is that of putting one guest atom in the crystal, and is positive where that costs energy. The guest comes from hexagonal close-packed Hf. A removed host atom goes to a reservoir at either of two limits. Each is where the host meets that pure element (body-centred cubic Ta; diamond-cubic Si) or, if that comes first, where the other element's vacancies cost nothing. Each method has its own limits, which are named as in r²SCAN. These are outer bounds, which ignore antisites, the host's other compounds and any that the guest would form. A relaxation volume is by how much the defect would swell the crystal at a fixed shape (which the bulk modulus also assumes), from the cell's pressure. The strain energy is roughly what that swelling would take off the solution energy, and hasn't been taken off. A route's highest saddle includes the making of any vacancy, and so is its activation energy in equilibrium, along its easiest direction. Routes and sites that aren't listed aren't compared, and may be lower.", "known_errors": "These solution energies haven't been checked against measurements. In compounds, activation energies were on average 51% off the measured ones, and 9 of 10 were too high. That misses our mark for the values. In tests, a final mesh 1.6 times as dense moved 9 solution energies by 0.03 eV on average (0.9% of their size, and 0.06 eV at most). Cells of twice the size moved 15 solution energies by 0.05 eV on average (1.4% of their size, and 0.19 eV at most). VASP in our DFT code's place moved 9 solution energies by 0.01 eV on average (0.3% of their size, and 0.03 eV at most).", "doubts": ["Some of these results are doubtful; see the notes after them."], "host": {"name": "TaSi₂", "structure": "CrSi₂ type", "space_group": "P6_222 (180)", "r²SCAN lattice constants, Å": [4.777, 4.777, 6.556], "r²SCAN bulk modulus, GPa": 196, "supercell": "162 sites, at least 13.11 Å from their images", "formation energy, eV per atom": {"r²SCAN": -0.46, "PBEsol": -0.58, "RPBE": -0.44, "optB86b-vdW": -0.45}, "r²SCAN mean Bader charges, e": {"Ta": 0.94, "Si": -0.47}, "r²SCAN chemical potentials, in eV from the pure elements'": {"Ta-rich": {"Ta": 0.0, "Si": -0.69}, "Si-rich": {"Ta": -1.38, "Si": 0.0}}}, "sites": {"on the Ta site": {"solution energy, eV": {"against pure Ta": {"r²SCAN": -0.05, "PBEsol": -0.11, "RPBE": -0.06, "optB86b-vdW": -0.16}, "Ta-rich": {"r²SCAN": -0.05, "PBEsol": -0.11, "RPBE": -0.06, "optB86b-vdW": -0.16}, "Si-rich": {"r²SCAN": -1.43, "PBEsol": -1.86, "RPBE": -1.4, "optB86b-vdW": -1.52}}, "agreement": "r²SCAN, PBEsol, RPBE and optB86b-vdW put its value against pure Ta from -0.16 to -0.05 eV, a spread of 220% of r²SCAN's value.", "in r²SCAN": {"guest's nearest atoms' distances, Å": {"Si": [2.63, 2.63, 2.63, 2.63, 2.74, 2.74, 2.74, 2.74, 2.85, 2.85], "Ta": [3.23, 3.23, 3.23, 3.24]}, "guest's Bader charge, e": 1.35, "guest's Bader volume, Å³": 12.5, "guest's moment, μB": 0.0, "relaxation volume, Å³": 4.1, "those distances in the perfect crystal, Å": {"Si": [2.6, 2.6, 2.6, 2.6, 2.72, 2.72, 2.72, 2.72, 2.83, 2.83], "Ta": [3.24, 3.24, 3.24, 3.24]}, "guest's distance from the site, Å": 0.0, "largest move of a host atom, Å": 0.03, "strain energy of the fixed cell, eV": 0.0, "atoms around the guest (x y z from it, Å)": "Si 1.26 0.67 2.21; Si -1.26 -0.67 2.21; Si 1.26 -0.66 -2.21; Si -1.26 0.66 -2.21; Si -2.41 1.31 0.00; Si 2.41 -1.31 0.00; Si -2.41 -1.31 0.00; Si 2.41 1.31 0.00; Si 0.00 2.85 0.00; Si 0.00 -2.85 0.00; Ta -1.19 2.07 2.19; Ta -1.19 -2.07 -2.19; Ta 1.19 -2.07 2.19; Ta 1.19 2.07 -2.19"}}, "on the Si site": {"solution energy, eV": {"against pure Si": {"r²SCAN": 1.78, "PBEsol": 1.95, "RPBE": 1.74, "optB86b-vdW": 1.67}, "Ta-rich": {"r²SCAN": 1.09, "PBEsol": 1.08, "RPBE": 1.07, "optB86b-vdW": 0.99}, "Si-rich": {"r²SCAN": 1.78, "PBEsol": 1.95, "RPBE": 1.74, "optB86b-vdW": 1.67}}, "agreement": "r²SCAN, PBEsol, RPBE and optB86b-vdW put its value against pure Si from 1.67 to 1.95 eV, a spread of 16% of r²SCAN's value.", "in r²SCAN": {"guest's nearest atoms' distances, Å": {"Si": [2.67, 2.67, 2.77, 2.77, 2.77, 3.16, 3.16, 3.21, 3.21], "Ta": [2.73, 2.73, 2.84, 2.84, 2.85]}, "guest's Bader charge, e": 1.21, "guest's Bader volume, Å³": 12.9, "guest's moment, μB": 0.0, "relaxation volume, Å³": 11.4, "those distances in the perfect crystal, Å": {"Si": [2.55, 2.55, 2.62, 2.83, 2.83, 3.15, 3.15], "Ta": [2.6, 2.6, 2.72, 2.72, 2.83]}, "guest's distance from the site, Å": 0.09, "largest move of a host atom, Å": 0.16, "strain energy of the fixed cell, eV": 0.03, "atoms around the guest (x y z from it, Å)": "Si -1.27 0.64 2.26; Si -0.08 -1.42 -2.26; Ta 1.22 -0.75 2.33; Ta -0.04 1.43 -2.33; Si -2.40 -1.39 0.00; Si 2.42 -1.35 0.04; Si 0.05 2.77 -0.04; Ta -2.48 1.40 0.03; Ta -0.03 -2.84 -0.04; Ta 2.46 1.42 0.00; Si -1.18 -1.99 2.16; Si -2.31 -0.03 -2.16; Si 2.36 -0.03 -2.17; Si 1.15 2.06 2.17"}}}, "compared": {"Ta-rich": {"lowest of these sites": {"r²SCAN": "Ta site", "PBEsol": "Ta site", "RPBE": "Ta site", "optB86b-vdW": "Ta site"}, "each route's highest saddle over the guest on its lowest site, eV": {"by Ta vacancies": {"r²SCAN": 9.1, "PBEsol": 8.88, "RPBE": 8.3, "optB86b-vdW": 8.49}}}, "Si-rich": {"lowest of these sites": {"r²SCAN": "Ta site", "PBEsol": "Ta site", "RPBE": "Ta site", "optB86b-vdW": "Ta site"}, "each route's highest saddle over the guest on its lowest site, eV": {"by Ta vacancies": {"r²SCAN": 7.72, "PBEsol": 7.13, "RPBE": 6.97, "optB86b-vdW": 7.13}}}}, "notes_on_the_results": {"doubts": ["The route by Ta vacancies has doubts, which its own record lists."]}, "run_times": ["r²SCAN relaxation of the perfect supercell, in our DFT code (162 atoms): 145 s on 16 vCPUs (AMD EPYC).", "r²SCAN single points at the full cutoff, on the fine mesh with a search for lower electronic states, and on the coarse mesh, in our DFT code, 3 runs (162 atoms): 352 to 557 s each on 32 vCPUs (AMD EPYC).", "single points in PBEsol, RPBE, optB86b-vdW, in our DFT code, 3 runs (162 atoms): 182 to 321 s each on 8 vCPUs (AMD EPYC, Intel Xeon).", "relaxations of a reference crystal or molecule in each functional, in our DFT code, 8 runs (1 to 9 atoms): 5 to 43 s each on 8 vCPUs (AMD EPYC).", "a search for single sites' forms with the learned potential PET-OMat-S 1.0, which only proposes structures, 2 runs (162 atoms): 55 to 65 s each on 4 vCPUs (Intel Xeon).", "r²SCAN relaxations of one site, in our DFT code, 2 runs (162 atoms): 132 to 312 s each on 8 vCPUs (Intel Xeon)."]}